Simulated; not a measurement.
{"material": "amorphous Be₀.₉Ba₀.₁O₀.₈₆N₀.₁ on monolayer MoSe₂", "family": "amorphous insulators on monolayer channels", "design": {"channel": "MoSe2", "host": "Be", "guest": "Ba", "share": 0.1, "nitrogen": 0.1}, "what": "one periodic stack of amorphous Be₀.₉Ba₀.₁O₀.₈₆N₀.₁ and monolayer MoSe₂, with two interfaces", "formula": "Ba9Be79Mo12H8N8O80Se24", "method": "A stack is periodic, with one perfect trigonal prismatic sheet of 12 formula units between the two faces of a film of the insulator. The film was melted and quenched alone by the learned potential PET-MAD, with every mass set to 25 u, and four hydrogens on each face, which extra anions balance (two H₂O in an oxide). Restraints kept it within 21 Å, the anions apart, and each hydrogen on an anion near its face. That potential, with D3's dispersion, laid the sheet on the film and set the stack's height. Then r²SCAN+rVV10 relaxed its atoms for up to about eight steps at Γ, and r²SCAN at one other k-point lined up the sheet and the film's middle by the potentials at their atoms. The insulator's edges are medians over 6 cells of the glass alone, which PET-MAD quenched and r²SCAN relaxed. They are from PBE0 with 1/ε∞ of exact exchange, in one snapshot of PET-MAD's zero-point and 300 K vibrations. The sheet is cut from the 2H crystal, as r²SCAN+rVV10 relaxes that. Its edges are the free sheet's in HSE06, each moved as spin–orbit coupling moves r²SCAN's. The code is our DFT code, but for the crystal, the spin–orbit shifts and the glass's ε∞, which are VASP's.", "check_against_measurements": {"summary": "This method failed its check, against 20 barriers for holes by photoemission on MoS₂ and WS₂ of one or more layers. A change of insulator was 1.31 eV off (root mean square), where 0.5 was allowed and predicting no change gives 1.28. The values were 1.0 eV off, and the worst, one each of TiO₂ and ZnO, 2.5 eV. Three changes of channel on silica were 0.95 eV off, against 0.57. Six conduction edges by internal photoemission were from 0.4 eV too low to 1.4 eV too high. These figures are from before hydrogen was tethered to the anions in the melt. The channel's gap, which the barrier for electrons subtracts, is unchecked, as are the density, the permittivity and the bonds.", "properties": {}}, "caveats": ["The barriers rest on the dipoles of the film's faces, which the potential and the assumed amount of hydrogen set, and the standard errors leave that out. The potential feels no long-range field, and nothing keeps a film unpolarised. So a stack's barriers are for the film's middle, between faces whose own can differ by 2 eV. An insulator that is grown on a sheet may meet it quite differently, and its screening of the sheet's gap isn't included.", "A stack has a gap if r²SCAN gives it over 0.3 eV at its one k-point. The others are averaged in, and the mean is unsound if they are the majority.", "By our own rule, a cell is partly crystallised if its cations' strongest Bragg peak is over half a perfect crystal's. Glassy ones have 0.15 to 0.4 of it, and some lie between.", "The hybrid's gaps of these glasses can miss those of real films by about 2 eV either way. Silica's is 9.9 eV against a measured 8.9 (Afanas'ev and Stesmans, 2000).", "The quick quench leaves defects in some films, such as molecules of water, or silicon with under four anions."], "this_stack": {"electron_barrier_ev": 3.421, "hole_barrier_ev": 1.44, "r2scan_gap_at_one_k_point_ev": 1.275}, "mean_of_all_stacks": {"electron_barrier_ev": 3.432, "hole_barrier_ev": 1.429, "percent_with_a_gap": 93.75}, "partly_crystallised": false, "strongest_bragg_peak_of_the_cations": 0.092, "closest_pair_across_without_hydrogen": {"atoms": "Se–Be", "angstrom": 2.85}, "hydrogens_on_no_anion": 0, "oxygens_with_two_or_more_hydrogens": 0, "quench_ps": 14.7, "structure_from_learned_potential": {"lattice_angstrom": [[11.46, 0.0, 0.0], [-5.73, 9.924, 0.0], [0.0, 0.0, 24.786]], "sites_fractional": [["Mo", 0.1757, 0.6964, 0.0606], ["Se", 0.8419, 0.3631, 0.9928], ["Se", 0.8429, 0.3622, 0.1271], ["Mo", 0.343, 0.0295, 0.0596], ["Se", 0.0089, 0.6955, 0.9942], ["Se", 0.0081, 0.6949, 0.1274], ["Mo", 0.1753, 0.1959, 0.0594], ["Se", 0.8401, 0.8617, 0.9958], ["Se", 0.8419, 0.8631, 0.127], ["Mo", 0.3412, 0.5292, 0.0606], ["Se", 0.0082, 0.1955, 0.9931], ["Se", 0.0103, 0.1993, 0.1258], ["Mo", 0.5098, 0.8641, 0.0607], ["Se", 0.1765, 0.5306, 0.9932], ["Se", 0.1743, 0.5292, 0.1272], ["Mo", 0.5099, 0.3634, 0.0599], ["Se", 0.1745, 0.0278, 0.9931], ["Se", 0.1763, 0.0296, 0.1265], ["Mo", 0.6741, 0.6939, 0.0615], ["Se", 0.3427, 0.3633, 0.9933], ["Se", 0.3419, 0.3622, 0.1261], ["Mo", 0.8418, 0.031, 0.0609], ["Se", 0.509, 0.6962, 0.9949], ["Se", 0.5076, 0.696, 0.1278], ["Mo", 0.677, 0.1964, 0.0599], ["Se", 0.3428, 0.8627, 0.9933], ["Se", 0.3434, 0.8641, 0.1265], ["Mo", 0.8418, 0.5284, 0.0606], ["Se", 0.5096, 0.1965, 0.9931], ["Se", 0.5106, 0.1975, 0.1255], ["Mo", 0.0089, 0.8617, 0.0609], ["Se", 0.6764, 0.5302, 0.9937], ["Se", 0.6751, 0.528, 0.1279], ["Mo", 0.0087, 0.3638, 0.0594], ["Se", 0.6756, 0.0293, 0.9933], ["Se", 0.6759, 0.0306, 0.1276], ["N", 0.5766, 0.978, 0.6317], ["O", 0.9667, 0.2347, 0.5503], ["Be", 0.3844, 0.7253, 0.4941], ["N", 0.212, 0.7717, 0.2522], ["Be", 0.8659, 0.4915, 0.62], ["O", 0.123, 0.2347, 0.6298], ["O", 0.2988, 0.8803, 0.6243], ["O", 0.2543, 0.3229, 0.8519], ["O", 0.518, 0.6749, 0.3909], ["O", 0.2595, 0.1417, 0.5731], ["O", 0.5123, 0.671, 0.4922], ["O", 0.8997, 0.519, 0.6804], ["Be", 0.3823, 0.8771, 0.767], ["O", 0.917, 0.9226, 0.6988], ["O", 0.463, 0.9883, 0.541], ["O", 0.3199, 0.1359, 0.815], ["Be", 0.0004, 0.3146, 0.3256], ["Be", 0.8223, 0.8839, 0.3992], ["Be", 0.0296, 0.104, 0.3547], ["Be", 0.4462, 0.1234, 0.8013], ["O", 0.0495, 0.7881, 0.6745], ["Be", 0.1661, 0.6573, 0.4878], ["Be", 0.8542, 0.1337, 0.845], ["O", 0.292, 0.8213, 0.3582], ["Be", 0.6113, 0.0184, 0.5659], ["Be", 0.706, 0.8312, 0.8426], ["O", 0.6545, 0.3874, 0.3664], ["Be", 0.3352, 0.2829, 0.8157], ["O", 0.733, 0.1262, 0.8155], ["Be", 0.8555, 0.2723, 0.3953], ["Be", 0.7216, 0.0952, 0.6669], ["O", 0.4952, 0.8624, 0.4629], ["O", 0.9926, 0.2511, 0.8439], ["Be", 0.8969, 0.9119, 0.2391], ["O", 0.6631, 0.9072, 0.5473], ["Be", 0.3095, 0.0386, 0.6947], ["Be", 0.8504, 0.1845, 0.512], ["Be", 0.5623, 0.9078, 0.6875], ["Be", 0.5984, 0.0811, 0.3852], ["Be", 0.4015, 0.3278, 0.4525], ["O", 0.5708, 0.1163, 0.4453], ["O", 0.8576, 0.5286, 0.2841], ["O", 0.5899, 0.8572, 0.8214], ["O", 0.7323, 0.2008, 0.3578], ["Ba", 0.123, 0.3495, 0.4517], ["O", 0.462, 0.8851, 0.276], ["Be", 0.5138, 0.3734, 0.3554], ["Be", 0.1062, 0.2166, 0.8481], ["Be", 0.3555, 0.8609, 0.5706], ["Be", 0.5965, 0.8384, 0.6054], ["N", 0.8778, 0.7822, 0.2632], ["O", 0.5049, 0.3467, 0.494], ["Be", 0.965, 0.1211, 0.59], ["O", 0.7154, 0.0614, 0.2683], ["Be", 0.0541, 0.9261, 0.6853], ["O", 0.8418, 0.3506, 0.6134], ["O", 0.3765, 0.4582, 0.2526], ["Be", 0.8224, 0.0543, 0.4326], ["Be", 0.6113, 0.8412, 0.4912], ["O", 0.113, 0.8712, 0.8115], ["O", 0.3906, 0.0634, 0.2418], ["O", 0.5991, 0.3812, 0.6941], ["O", 0.3029, 0.7186, 0.5461], ["O", 0.3083, 0.5443, 0.7583], ["Be", 0.1421, 0.5131, 0.6646], ["Be", 0.8762, 0.495, 0.5217], ["Be", 0.4457, 0.9938, 0.6426], ["Be", 0.6359, 0.254, 0.3439], ["O", 0.8189, 0.7812, 0.361], ["Be", 0.5211, 0.6002, 0.6349], ["Be", 0.5001, 0.9939, 0.4813], ["N", 0.7802, 0.6708, 0.706], ["Be", 0.4857, 0.1791, 0.2861], ["O", 0.0884, 0.2514, 0.338], ["O", 0.8223, 0.9891, 0.8745], ["Be", 0.1952, 0.148, 0.6263], ["O", 0.0694, 0.0662, 0.8396], ["Be", 0.9293, 0.9403, 0.8478], ["Ba", 0.0844, 0.8728, 0.5538], ["O", 0.2081, 0.4982, 0.6133], ["O", 0.6322, 0.5394, 0.2967], ["O", 0.5026, 0.5535, 0.693], ["O", 0.4835, 0.0946, 0.3432], ["Be", 0.7906, 0.876, 0.5676], ["O", 0.4717, 0.6916, 0.6099], ["O", 0.9306, 0.6151, 0.8253], ["Be", 0.8371, 0.8001, 0.7473], ["Ba", 0.3429, 0.6192, 0.3031], ["O", 0.7378, 0.2261, 0.7072], ["O", 0.938, 0.8241, 0.8861], ["Be", 0.5753, 0.8371, 0.4051], ["Be", 0.5927, 0.9971, 0.8245], ["O", 0.2596, 0.3624, 0.5389], ["O", 0.1981, 0.6536, 0.6905], ["O", 0.4559, 0.8141, 0.7296], ["O", 0.8408, 0.5627, 0.5722], ["Be", 0.7327, 0.1232, 0.7526], ["O", 0.2547, 0.7351, 0.7911], ["O", 0.4604, 0.1151, 0.6757], ["Be", 0.4858, 0.4411, 0.2755], ["Be", 0.8731, 0.3642, 0.6774], ["Ba", 0.5398, 0.2848, 0.5877], ["Be", 0.4161, 0.627, 0.4377], ["Be", 0.7076, 0.2235, 0.4771], ["Be", 0.1899, 0.8223, 0.7784], ["Be", 0.9111, 0.6559, 0.6915], ["Be", 0.7522, 0.2068, 0.2886], ["Be", 0.2669, 0.7565, 0.4167], ["O", 0.9798, 0.3946, 0.372], ["O", 0.4312, 0.3944, 0.775], ["O", 0.9436, 0.9844, 0.5683], ["O", 0.6523, 0.2782, 0.2792], ["Be", 0.4035, 0.4943, 0.7388], ["Be", 0.3032, 0.6714, 0.738], ["O", 0.1902, 0.0562, 0.6749], ["Be", 0.5289, 0.3547, 0.75], ["Be", 0.7406, 0.6179, 0.5762], ["O", 0.6361, 0.79, 0.2847], ["Be", 0.5961, 0.8631, 0.7604], ["O", 0.574, 0.9359, 0.3629], ["Be", 0.3566, 0.903, 0.2455], ["O", 0.5545, 0.2446, 0.7723], ["Be", 0.8208, 0.9866, 0.6758], ["Be", 0.1773, 0.7839, 0.3129], ["Be", 0.6118, 0.9257, 0.2924], ["Be", 0.3252, 0.63, 0.5914], ["O", 0.6404, 0.704, 0.8799], ["O", 0.6205, 0.5518, 0.6135], ["Be", 0.1725, 0.0262, 0.8228], ["O", 0.7565, 0.7332, 0.5386], ["Be", 0.2638, 0.2347, 0.526], ["N", 0.7039, 0.9832, 0.7218], ["Be", 0.19, 0.3651, 0.5892], ["Be", 0.0111, 0.248, 0.6626], ["Ba", 0.3873, 0.5792, 0.8582], ["N", 0.8345, 0.1933, 0.4506], ["O", 0.4649, 0.9973, 0.8072], ["Ba", 0.9085, 0.5785, 0.4031], ["Be", 0.4419, 0.9289, 0.3344], ["Be", 0.8502, 0.2299, 0.5915], ["Ba", 0.1994, 0.2058, 0.2534], ["O", 0.4396, 0.2902, 0.303], ["Be", 0.733, 0.7155, 0.3016], ["Be", 0.8641, 0.1264, 0.2539], ["O", 0.7299, 0.845, 0.6328], ["O", 0.7519, 0.3892, 0.4853], ["Be", 0.6343, 0.5333, 0.6826], ["O", 0.2592, 0.2087, 0.4627], ["Be", 0.644, 0.657, 0.4961], ["O", 0.0225, 0.3756, 0.6897], ["O", 0.6712, 0.5787, 0.4505], ["Be", 0.9652, 0.8558, 0.3242], ["Be", 0.5966, 0.241, 0.711], ["O", 0.4468, 0.4188, 0.3993], ["Be", 0.1985, 0.7905, 0.6756], ["Ba", 0.0399, 0.4647, 0.7889], ["Ba", 0.2535, 0.027, 0.4005], ["O", 0.721, 0.1631, 0.5429], ["O", 0.0379, 0.7588, 0.3296], ["Be", 0.9865, 0.7632, 0.8402], ["O", 0.0172, 0.5615, 0.5004], ["Be", 0.6427, 0.4316, 0.4713], ["N", 0.2786, 0.6305, 0.4447], ["O", 0.9137, 0.2768, 0.2738], ["Be", 0.699, 0.4409, 0.2995], ["O", 0.2768, 0.9074, 0.7285], ["O", 0.9269, 0.0377, 0.4006], ["Be", 0.9351, 0.6883, 0.2804], ["N", 0.8672, 0.1289, 0.6411], ["O", 0.0761, 0.0103, 0.3317], ["O", 0.7162, 0.892, 0.4397], ["Be", 0.5661, 0.5692, 0.4067], ["O", 0.8247, 0.8421, 0.8032], ["Be", 0.7987, 0.7893, 0.6682], ["O", 0.1934, 0.7986, 0.4587], ["O", 0.9356, 0.0533, 0.2344], ["H", 0.4163, 0.1003, 0.2059], ["H", 0.8975, 0.4733, 0.2766], ["H", 0.1393, 0.7556, 0.2251], ["H", 0.6208, 0.7699, 0.2467], ["H", 0.0013, 0.8626, 0.9153], ["H", 0.8223, 0.9895, 0.9134], ["H", 0.7049, 0.6805, 0.8927], ["H", 0.8346, 0.5616, 0.8291]]}, "structure_after_r2scan": {"lattice_angstrom": [[11.46, 0.0, 0.0], [-5.73, 9.924, 0.0], [0.0, 0.0, 24.786]], "sites_fractional": [["Mo", 0.1807, 0.7172, 0.0612], ["Se", 0.8467, 0.3845, 0.9932], ["Se", 0.8472, 0.3831, 0.1279], ["Mo", 0.3469, 0.0508, 0.0597], ["Se", 0.0137, 0.7155, 0.9945], ["Se", 0.0126, 0.716, 0.1283], ["Mo", 0.1795, 0.217, 0.0593], ["Se", 0.8441, 0.8825, 0.9958], ["Se", 0.8456, 0.8835, 0.1278], ["Mo", 0.3457, 0.5501, 0.0613], ["Se", 0.0125, 0.2171, 0.9928], ["Se", 0.0147, 0.2198, 0.127], ["Mo", 0.5145, 0.8848, 0.061], ["Se", 0.1811, 0.5518, 0.9934], ["Se", 0.1791, 0.55, 0.1284], ["Mo", 0.5136, 0.3851, 0.06], ["Se", 0.1788, 0.049, 0.9928], ["Se", 0.1802, 0.0505, 0.1269], ["Mo", 0.6782, 0.7152, 0.0617], ["Se", 0.347, 0.3851, 0.9929], ["Se", 0.346, 0.3826, 0.127], ["Mo", 0.8465, 0.0518, 0.0612], ["Se", 0.5128, 0.7171, 0.9948], ["Se", 0.512, 0.7167, 0.1289], ["Mo", 0.681, 0.2174, 0.0602], ["Se", 0.3473, 0.8834, 0.9935], ["Se", 0.3482, 0.8854, 0.1272], ["Mo", 0.8459, 0.5498, 0.0611], ["Se", 0.514, 0.2179, 0.9929], ["Se", 0.5148, 0.2191, 0.1261], ["Mo", 0.0127, 0.8826, 0.061], ["Se", 0.6809, 0.5516, 0.9937], ["Se", 0.6791, 0.5491, 0.1288], ["Mo", 0.0139, 0.3849, 0.06], ["Se", 0.6799, 0.0505, 0.9934], ["Se", 0.6806, 0.0519, 0.1285], ["N", 0.5735, 0.9686, 0.6318], ["O", 0.9614, 0.222, 0.5494], ["Be", 0.3825, 0.7198, 0.4939], ["N", 0.2125, 0.7757, 0.2506], ["Be", 0.8662, 0.4849, 0.6196], ["O", 0.1227, 0.229, 0.6304], ["O", 0.2964, 0.8729, 0.6254], ["O", 0.2526, 0.3175, 0.8532], ["O", 0.5157, 0.672, 0.3888], ["O", 0.2593, 0.1354, 0.5732], ["O", 0.51, 0.6662, 0.4905], ["O", 0.8966, 0.5107, 0.6807], ["Be", 0.3795, 0.8698, 0.7681], ["O", 0.9144, 0.9144, 0.6999], ["O", 0.4599, 0.9833, 0.5411], ["O", 0.3189, 0.1312, 0.8167], ["Be", 0.0041, 0.3176, 0.3258], ["Be", 0.8204, 0.8826, 0.3966], ["Be", 0.0329, 0.1058, 0.3541], ["Be", 0.4444, 0.1173, 0.8027], ["O", 0.046, 0.7798, 0.6752], ["Be", 0.1584, 0.6474, 0.4831], ["Be", 0.8526, 0.1306, 0.8451], ["O", 0.2947, 0.8196, 0.357], ["Be", 0.6087, 0.0115, 0.566], ["Be", 0.702, 0.8248, 0.8439], ["O", 0.6536, 0.3872, 0.3655], ["Be", 0.3347, 0.2782, 0.8171], ["O", 0.7304, 0.1206, 0.8154], ["Be", 0.8549, 0.2709, 0.3954], ["Be", 0.7191, 0.0868, 0.6669], ["O", 0.4938, 0.8586, 0.4623], ["O", 0.9911, 0.2491, 0.8441], ["Be", 0.9022, 0.9165, 0.2405], ["O", 0.6624, 0.901, 0.5469], ["Be", 0.3063, 0.0298, 0.695], ["Be", 0.8438, 0.174, 0.5119], ["Be", 0.5603, 0.898, 0.6876], ["Be", 0.5993, 0.0803, 0.3854], ["Be", 0.3969, 0.3233, 0.4524], ["O", 0.567, 0.1122, 0.4452], ["O", 0.8607, 0.5297, 0.2836], ["O", 0.5865, 0.8514, 0.8225], ["O", 0.7324, 0.2003, 0.3573], ["Ba", 0.1169, 0.347, 0.4558], ["O", 0.4645, 0.8882, 0.2741], ["Be", 0.5104, 0.3678, 0.3554], ["Be", 0.1041, 0.2134, 0.8472], ["Be", 0.3555, 0.8548, 0.5716], ["Be", 0.5956, 0.8297, 0.6051], ["N", 0.884, 0.7845, 0.2615], ["O", 0.501, 0.3422, 0.4938], ["Be", 0.9623, 0.1119, 0.5898], ["O", 0.7193, 0.0639, 0.2673], ["Be", 0.0509, 0.9179, 0.6861], ["O", 0.8428, 0.3442, 0.6128], ["O", 0.3833, 0.4612, 0.2485], ["Be", 0.8191, 0.0513, 0.4308], ["Be", 0.6097, 0.8362, 0.4906], ["O", 0.1129, 0.8662, 0.8141], ["O", 0.3934, 0.0662, 0.2404], ["O", 0.5953, 0.3715, 0.6946], ["O", 0.3063, 0.7143, 0.547], ["O", 0.3068, 0.5367, 0.7585], ["Be", 0.1402, 0.5053, 0.6654], ["Be", 0.8744, 0.4864, 0.521], ["Be", 0.4433, 0.9851, 0.6444], ["Be", 0.6372, 0.2545, 0.3432], ["O", 0.8219, 0.7811, 0.3591], ["Be", 0.5187, 0.5886, 0.6339], ["Be", 0.4984, 0.9894, 0.4814], ["N", 0.7756, 0.6617, 0.7069], ["Be", 0.4872, 0.1793, 0.2854], ["O", 0.0917, 0.253, 0.3368], ["O", 0.8207, 0.9868, 0.8744], ["Be", 0.1946, 0.142, 0.6266], ["O", 0.066, 0.0628, 0.8368], ["Be", 0.9262, 0.9373, 0.8466], ["Ba", 0.087, 0.8676, 0.556], ["O", 0.2071, 0.4928, 0.614], ["O", 0.6375, 0.5428, 0.2939], ["O", 0.4971, 0.5406, 0.6919], ["O", 0.4835, 0.0949, 0.3423], ["Be", 0.79, 0.8677, 0.568], ["O", 0.4721, 0.6824, 0.6095], ["O", 0.9289, 0.6116, 0.8308], ["Be", 0.8318, 0.7907, 0.7483], ["Ba", 0.3481, 0.6236, 0.2988], ["O", 0.7346, 0.2175, 0.7066], ["O", 0.9397, 0.8278, 0.8881], ["Be", 0.5731, 0.8345, 0.4043], ["Be", 0.5904, 0.992, 0.8255], ["O", 0.2618, 0.3587, 0.5406], ["O", 0.194, 0.645, 0.6922], ["O", 0.4532, 0.8073, 0.7305], ["O", 0.8434, 0.5577, 0.5716], ["Be", 0.7309, 0.1164, 0.7526], ["O", 0.2518, 0.7272, 0.7928], ["O", 0.4578, 0.1059, 0.6772], ["Be", 0.4911, 0.4439, 0.2735], ["Be", 0.8706, 0.3556, 0.677], ["Ba", 0.54, 0.2738, 0.5866], ["Be", 0.4129, 0.6237, 0.4354], ["Be", 0.7048, 0.2197, 0.4766], ["Be", 0.1877, 0.8156, 0.7803], ["Be", 0.9067, 0.6474, 0.6919], ["Be", 0.7549, 0.209, 0.2881], ["Be", 0.2638, 0.7517, 0.4149], ["O", 0.9788, 0.3936, 0.3725], ["O", 0.4319, 0.3895, 0.7766], ["O", 0.9437, 0.9754, 0.5696], ["O", 0.6544, 0.2786, 0.2784], ["Be", 0.4022, 0.486, 0.7392], ["Be", 0.3016, 0.6639, 0.7385], ["O", 0.1872, 0.0475, 0.6748], ["Be", 0.5285, 0.3479, 0.7511], ["Be", 0.7398, 0.6097, 0.5756], ["O", 0.6403, 0.7929, 0.2826], ["Be", 0.5941, 0.8578, 0.7614], ["O", 0.5748, 0.9356, 0.362], ["Be", 0.3582, 0.9067, 0.2446], ["O", 0.5539, 0.2374, 0.7735], ["Be", 0.8201, 0.9792, 0.6763], ["Be", 0.179, 0.784, 0.3125], ["Be", 0.6148, 0.928, 0.2909], ["Be", 0.3256, 0.6233, 0.5911], ["O", 0.6362, 0.6996, 0.8826], ["O", 0.6197, 0.5416, 0.6129], ["Be", 0.1707, 0.0221, 0.8227], ["O", 0.7538, 0.725, 0.5382], ["Be", 0.2635, 0.2301, 0.5265], ["N", 0.7018, 0.9756, 0.7222], ["Be", 0.1938, 0.3606, 0.5914], ["Be", 0.0097, 0.2403, 0.6633], ["Ba", 0.3818, 0.5753, 0.8571], ["N", 0.8303, 0.1892, 0.4504], ["O", 0.4611, 0.9898, 0.8087], ["Ba", 0.9058, 0.5796, 0.4035], ["Be", 0.4434, 0.9294, 0.3334], ["Be", 0.8486, 0.2217, 0.5912], ["Ba", 0.2042, 0.2064, 0.2541], ["O", 0.4422, 0.2923, 0.3013], ["Be", 0.7365, 0.7155, 0.2996], ["Be", 0.8687, 0.1305, 0.2537], ["O", 0.729, 0.8378, 0.633], ["O", 0.7476, 0.3836, 0.4849], ["Be", 0.6318, 0.5235, 0.6827], ["O", 0.2545, 0.2032, 0.4628], ["Be", 0.6404, 0.6503, 0.4957], ["O", 0.0199, 0.3676, 0.6903], ["O", 0.6684, 0.5738, 0.4494], ["Be", 0.9698, 0.8573, 0.3238], ["Be", 0.5936, 0.2326, 0.7117], ["O", 0.4437, 0.4141, 0.3986], ["Be", 0.1944, 0.7814, 0.6765], ["Ba", 0.0326, 0.4616, 0.7881], ["Ba", 0.2546, 0.0232, 0.4019], ["O", 0.7167, 0.1566, 0.5434], ["O", 0.0402, 0.7593, 0.3296], ["Be", 0.9866, 0.7609, 0.8437], ["O", 0.014, 0.5464, 0.4983], ["Be", 0.6387, 0.4262, 0.4705], ["N", 0.2762, 0.6273, 0.444], ["O", 0.917, 0.2806, 0.2735], ["Be", 0.7021, 0.4432, 0.2986], ["O", 0.2727, 0.8995, 0.7299], ["O", 0.9219, 0.0371, 0.3969], ["Be", 0.9401, 0.6891, 0.2797], ["N", 0.8656, 0.1211, 0.6411], ["O", 0.0804, 0.0117, 0.3314], ["O", 0.7149, 0.8883, 0.4382], ["Be", 0.5628, 0.5654, 0.4061], ["O", 0.8187, 0.8334, 0.8044], ["Be", 0.7952, 0.7807, 0.669], ["O", 0.1829, 0.7883, 0.4561], ["O", 0.9399, 0.0575, 0.233], ["H", 0.4255, 0.1043, 0.2049], ["H", 0.9023, 0.475, 0.2779], ["H", 0.1391, 0.766, 0.2249], ["H", 0.6287, 0.7752, 0.2443], ["H", 0.0103, 0.8765, 0.9141], ["H", 0.825, 0.987, 0.9133], ["H", 0.6994, 0.6723, 0.8936], ["H", 0.833, 0.5575, 0.8356]]}, "definitions": "The barrier for holes is the channel's valence edge less the insulator's, and that for electrons is the insulator's conduction edge less the channel's. By our own rule, the glass's valence edge passes over one filled level for every 20 anions, which in oxides usually puts it 0.2 to 0.7 eV under the highest, and with nitrogen can put it further. Its conduction edge passes over up to as many empty levels that are spread over fewer than ten atoms.", "run_times": ["r²SCAN and HSE06 on the channel in our DFT code, 2 runs (3 to 12 atoms): 10 to 58 s each on 16 vCPUs (AMD EPYC).", "melt, quench and vibrations of the glass with PET-MAD, 6 runs (143 atoms): 3,518 to 4,256 s each on 4 vCPUs (AMD EPYC).", "r²SCAN relaxation of the glass in our DFT code, 6 runs (143 atoms): 93 to 557 s each on 16 vCPUs (AMD EPYC, Intel Xeon).", "levels of the glass in our DFT code, once with HSE06 and twice with dielectric-dependent PBE0, 6 runs (143 atoms): 152 to 284 s each on 16 vCPUs (AMD EPYC, Intel Xeon).", "melt and quench of the film with PET-MAD, 16 runs (184 atoms): 2,862 to 7,077 s each on 4 vCPUs (AMD EPYC).", "relaxation of the sheet on the film with PET-MAD and D3, 16 runs (220 atoms): 398 to 995 s each on 4 vCPUs (AMD EPYC, Intel Xeon).", "r²SCAN+rVV10 relaxation of the stack in our DFT code, 16 runs (220 atoms): 69 to 180 s each on 16 vCPUs (AMD EPYC, Intel Xeon)."]}